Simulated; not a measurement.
{"formula": "Cs2LiBaBr5", "space_group": "Cmc2_1", "property": "spin–orbit splittings at the band edges", "method": {"name": "r²SCAN with spin–orbit coupling", "program": "dft", "known_error": "In our tests on 11 semiconductors with no atom heavier than tellurium, r²SCAN's split-off energies were typically 5% under the measured ones (in Carrier and Wei, arXiv:cond-mat/0403409), while its gaps are usually too narrow, and its spin splittings have had only one test against measurement (Sakano et al., arXiv:1205.3005)."}, "notes": ["The bands, and so the gap, were made self-consistent with spin–orbit coupling, with no atom moved.", "Coordinates of k are in the reciprocal axes of the conventional cell.", "The remaining notes are on the crystal's structure and ground state.", "The gap of a halide in r²SCAN+rVV10 is typically 25 to 35% too narrow, by our tests."], "values": {"r²SCAN_gap_without_the_coupling_eV": 4.78, "r²SCAN_gap_with_the_coupling_eV": 4.62, "valence_top_at": "Γ", "conduction_bottom_at": "zone-boundary point k = (0, 1, 0)", "valence_spin_splitting_meV": 0, "valence_spin_splitting_coefficient_α_eV_Å": 0.05, "conduction_spin_splitting_meV": 0, "conduction_spin_splitting_coefficient_α_eV_Å": "under 0.05"}, "structure": {"cell": {"a": 4.785, "b": 19.717, "c": 14.565}, "sites": [["Cs", "4a", 0, 0.1056, 0], ["Cs", "4a", 0, 0.1332, 0.3481], ["Li", "4a", 0, 0.4622, 0.2728], ["Ba", "4a", 0, 0.1862, 0.656], ["Br", "4a", 0, 0.0257, 0.6977], ["Br", "4a", 0, 0.2923, 0.0127], ["Br", "4a", 0, 0.3279, 0.3063], ["Br", "4a", 0, 0.3444, 0.6722], ["Br", "4a", 0, 0.4859, 0.925]], "relaxed_in": "r²SCAN+rVV10", "starting_structure": "a calculated one from the Alexandria database"}, "ground_state": {"method": "r²SCAN+rVV10", "program": "dft", "energy_above_hull_meV_per_atom": 47, "magnetic_order": "none"}, "notes_on_the_results": {"notes": ["Without the coupling, neither edge is a threefold level that lies clear of the other bands, so no split-off energy is given.", "Spins at the valence edge: the band's two branches lie within 1 meV of each other. Near Γ they part by 2αk, with a linear coefficient α of 0.05 eV Å along [0 1 0], under 0.05 along [1 0 0], and next to nothing at right angles to both. The two branches carry next to no spin. What they have is about 9% of a full spin, and its share on one axis, 64%, doesn't count.", "Spins at the conduction edge: the band's two branches lie within 1 meV of each other. Near the zone-boundary point k = (0, 1, 0) they have no splitting that is linear in k, or one with a coefficient under 0.05 eV Å. The fit gives about 0.007, which is too small to be resolved here."]}, "run_times": {"this_property": ["r²SCAN single point (18 atoms, 20 k-points): 26 s on 4 vCPUs (Intel Xeon).", "r²SCAN single point (18 atoms, 81 k-points): 21 s on 16 vCPUs (Intel Xeon).", "r²SCAN single point with band energies (18 atoms, 20 k-points, bands at 29 k-points): 8 s on 16 vCPUs (AMD EPYC).", "r²SCAN single point with band energies (18 atoms, 20 k-points, bands at 8 k-points): 37 s on 4 vCPUs (Intel Xeon).", "r²SCAN+SOC single point with band energies (18 atoms, 20 k-points, with a search for the band edges over many further k-points): 11 min on 16 vCPUs (Intel Xeon).", "Together these used 3.1 vCPU-hours."]}}